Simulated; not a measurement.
{"formula": "Mg7Si8O22(O2)", "space_group": "C2/m", "property": "Seebeck coefficient against doping and temperature", "of": {"carriers": "electrons"}, "method": {"name": "Boltzmann equation at a constant relaxation time, on HSE06's bands with spin–orbit coupling, as our own script fitted them to its levels and r²SCAN's", "program": "The DFT code and BoltzTraP2 26.3.1", "known_error": "In our only tests with gaps over 1 eV in r²SCAN, on three oxides and TiCoSb, whose gaps reach 2.2 eV, it fell short of all 14 measured coefficients, typically by a third. Our checks add no k-points between the lines that a note describes, so a value can occasionally be off by several times what they show, above all where many bands cross near an edge, as in a supercell."}, "notes": ["Each mass is that of one parabolic band with as many electrons and the same conductivity or Seebeck coefficient.", "The values without an axis are for grains of all orientations side by side. In so low a symmetry the axes are the conductivity's principal ones, which are found anew at each doping and temperature.", "While one sign of carrier conducts, the coefficient depends on how the relaxation time changes with energy, and not on its length. The second set of values has scattering in proportion to the density of states, which in doped crystals missed measurements by more, nearly always falling short, and sometimes had the wrong sign.", "The highest power factor is sought among the dopings of 10¹⁷ to 10²¹ per cm³ that give the coefficient the carriers' own sign, and leave the Fermi level within 0.5 eV of the gap.", "Doping only moves the Fermi level in the static crystal's bands, which is crude at 10²¹ per cm³. Phonon drag and polarons are left out, and whether the crystal can be so doped or so heated isn't calculated.", "The remaining notes are on the crystal's structure and ground state.", "The gap in r²SCAN is typically 20 to 30% too narrow, by our tests."], "structure": {"cell": {"a": 9.611, "b": 18.12, "c": 5.268, "beta": 100.28}, "sites": [["Mg", "2a", 0, 0, 0], ["Mg", "4g", 0, 0.1799, 0], ["Mg", "4h", 0, 0.0999, 0.5], ["Mg", "4h", 0, 0.2638, 0.5], ["Si", "8j", 0.2062, 0.3288, 0.2451], ["Si", "8j", 0.2179, 0.4155, 0.7543], ["O", "4i", 0.0673, 0, 0.6089], ["O", "4i", 0.3351, 0, 0.2918], ["O", "8j", 0.1119, 0.0896, 0.1893], ["O", "8j", 0.1178, 0.254, 0.2207], ["O", "8j", 0.1221, 0.1786, 0.7038], ["O", "8j", 0.1526, 0.3654, 0.5018], ["O", "8j", 0.157, 0.3822, -0.0025]], "relaxed_in": "r²SCAN", "starting_structure": "a calculated one from the Alexandria database"}, "values": {"net_doping_per_cm3": [1e+18, 1e+19, 1e+20, 1e+21], "seebeck_coefficient_microvolt_per_K": {"300 K": [-652, -454, -255, -50], "600 K": [-686, -488, -288, -73], "900 K": [-702, -503, -303, -89]}, "seebeck_coefficient_with_scattering_by_density_of_states_microvolt_per_K": {"300 K": [-621, -423, -226, -24], "600 K": [-673, -474, -275, -68], "900 K": [-780, -582, -388, -245]}, "seebeck_coefficient_by_axis_microvolt_per_K": {"best conducting": {"300 K": [-655, -456, -257, -48], "600 K": [-686, -488, -288, -72], "900 K": [-700, -502, -302, -86]}, "second": {"300 K": [-660, -462, -264, -63], "600 K": [-694, -496, -296, -81], "900 K": [-708, -510, -310, -96]}, "third": {"300 K": [-624, -425, -227, -27], "600 K": [-670, -471, -272, -59], "900 K": [-696, -497, -298, -90]}}, "conductivity_over_relaxation_time_1e18_per_ohm_m_s": {"300 K": [0.0058, 0.058, 0.55, 3.5], "600 K": [0.003, 0.03, 0.29, 2.0], "900 K": [0.002, 0.019, 0.19, 1.4]}, "conductivity_over_relaxation_time_by_axis_1e18_per_ohm_m_s": {"best conducting": {"300 K": [0.012, 0.12, 1.1, 7.2], "600 K": [0.0062, 0.061, 0.59, 4.0], "900 K": [0.0039, 0.039, 0.38, 2.7]}, "second": {"300 K": [0.0037, 0.037, 0.35, 2.5], "600 K": [0.0021, 0.021, 0.2, 1.4], "900 K": [0.0014, 0.014, 0.13, 0.99]}, "third": {"300 K": [0.002, 0.02, 0.19, 0.9], "600 K": [0.0009, 0.0089, 0.085, 0.52], "900 K": [0.00054, 0.0054, 0.052, 0.35]}}, "fermi_level_above_the_conduction_band_bottom_eV": {"300 K": [-0.15, -0.09, -0.03, 0.06], "600 K": [-0.35, -0.23, -0.11, 0.03], "900 K": [-0.56, -0.38, -0.2, 0.0]}, "conductivity_mass_in_electron_masses": {"300 K": [4.9, 4.9, 5.1, 8.0], "600 K": [9.3, 9.3, 9.6, 14], "900 K": [14, 14, 15, 21]}, "seebeck_mass_in_electron_masses": {"300 K": [3.4, 3.4, 3.3, 1.7], "600 K": [2.2, 2.2, 2.1, 1.3], "900 K": [1.7, 1.7, 1.6, 1.0]}, "highest_power_factor_over_relaxation_time_1e10_W_per_m_K2_s": {"300 K": 4.0, "600 K": 2.9, "900 K": 2.2}, "doping_at_that_power_factor_per_cm3": {"300 K": 2e+20, "600 K": 3e+20, "900 K": 3e+20}, "seebeck_coefficient_at_that_power_factor_microvolt_per_K": {"300 K": -195, "600 K": -203, "900 K": -204}, "gap_of_these_bands_eV": 5.68}, "ground_state": {"method": "r²SCAN", "program": "dft", "energy_above_hull_meV_per_atom": 50, "magnetic_order": "none"}, "notes_on_the_results": {"notes": ["The bands are r²SCAN's, corrected by a fit to HSE06's own levels at 36 k-points. Near the edges the fit misses a point that is left out of it by about 5 meV, on average.", "The bands have a gap of 5.68 eV, against a gap of 4.03 eV in r²SCAN with spin–orbit coupling.", "Within 0.3 eV of their bottom, the conduction bands have minima at a point near k = (0.31, 0.02, 0.1) (2 valleys). Here k is in the reciprocal axes of the conventional cell. Valleys with a barrier of under 15 meV between them count as one. Where two bands cross, the interpolation can make the crossing look like a valley.", "The sums count the calculated bands' states within 1.2 eV of the band edges, with BoltzTraP2's limit on the Fermi function's argument (fd._FD_XMAX) set to 60. For the second set, our script finds the mean squared velocity at each energy in bins of 0.005 meV, on up to eight randomly shifted k-meshes.", "BoltzTraP2 interpolated the bands from 182 k-points that symmetry leaves distinct, and misses further points near the edges by about 1 meV. The crystal's lattice planes lie up to 9.1 Å apart, so each k-point near a band edge was put on a line of 12 across the zone, at right angles to those planes. As a check, the sums were repeated with lines of half as many, and with a Fourier series that is smoother from one line to the next, each time with other random shifts. That changes the given tables of Seebeck coefficients and conductivities by 3% or less, with a coefficient's size taken as at least 86 μV/K and at most 500."]}, "run_times": {"this_property": ["r²SCAN+SOC single point with band energies, 4 runs (39 atoms, 24 k-points): from 24 s (bands at 6 k-points) to 63 s (bands at 36 k-points) on 16 vCPUs, summing to 2.7 min.", "Gaussian-process model of a hybrid's correction to the bands, 3 runs: 1 s each on 4 vCPUs (AMD EPYC), summing to 3 s.", "HSE06+SOC single point with band energies, 5 runs (39 atoms, 12 k-points, bands at 6 k-points, light settings): 72 s to 2.2 min each on 32 vCPUs (AMD EPYC), summing to 8.4 min.", "r²SCAN+SOC single point with band energies, 2 runs (39 atoms, 24 k-points, bands at 66 k-points): 78 to 88 s each on 16 vCPUs (Intel Xeon).", "BoltzTraP2, band interpolation and Boltzmann transport, 3 runs (39 atoms, 8 bands): from 9 s (182 irreducible k-points) to 11 s (99 irreducible k-points) on 4 vCPUs (AMD EPYC), summing to 30 s.", "BoltzTraP2, band interpolation and search for valleys (39 atoms, 8 bands, 56 irreducible k-points): 2 s on 4 vCPUs (AMD EPYC).", "Together these used 6.0 vCPU-hours."]}}